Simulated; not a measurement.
{"formula": "SrMgH4", "space_group": "Cmc2_1", "property": "second-order optical susceptibility", "method": {"name": "r²SCAN perturbation theory to third order, for the electrons at low frequency with the ions held", "program": "The DFT code, with our own scripts for the figures over directions", "known_error": "In our tests on 17 crystals with gaps over 1.5 eV in r²SCAN, a main entry was typically 15% from the one measured with infrared light and at worst 3 times it, in NaNO₂, and small entries were far rougher."}, "notes": ["The response has local fields but no excitons, and keeps r²SCAN's own gap, which is about 3.3 eV on its k-mesh, though a mesh can miss the band edges.", "d is half of χ⁽²⁾, in Voigt's notation with x, y and z along a, b and c. Symmetry, and Kleinman's at low frequency, gives the entries that aren't listed, and all change sign in the inverted crystal.", "A powder's d is Kurtz and Perry's root mean square over orientations, which ignores phase matching. The largest d is a size, without its sign.", "Miller's ratio is the powder's d over the cube of the mean linear susceptibility.", "The remaining notes are on the crystal's structure and ground state.", "The gap in r²SCAN is typically 20 to 30% too narrow, by our tests."], "caution": "The crystal's structure or ground state is in some doubt; see the notes after the results.", "values": {"powder_d_pm_per_V": 1.68, "largest_d_with_pump_and_harmonic_polarised_alike_pm_per_V": 3.87, "light_polarised_for_that_d": "along c", "d_pm_per_V": {"d33": 3.87, "d32": 0.29, "d31": -0.11}, "refractive_indices_for_light_polarised": {"along a": 1.957, "along b": 1.954, "along c": 1.937}, "miller_ratio_pm_per_V": 0.077}, "structure": {"cell": {"a": 3.956, "b": 13.513, "c": 5.562}, "sites": [["Sr", "4a", 0, 0.1515, 0], ["Mg", "4a", 0, 0.4153, 0.0444], ["H", "4a", 0, 0.0752, 0.5733], ["H", "4a", 0, 0.3, 0.2464], ["H", "4a", 0, 0.3338, 0.7682], ["H", "4a", 0, 0.4616, 0.3858]], "relaxed_in": "r²SCAN", "starting_structure": "a calculated one from the Materials Project"}, "ground_state": {"method": "r²SCAN", "program": "dft", "energy_above_hull_meV_per_atom": 0, "magnetic_order": "none"}, "notes_on_the_results": {"notes": ["The remaining notes are on the crystal's structure and ground state.", "Learned potentials relaxed some other structures of this formula and put them higher, and DFT didn't calculate them, so one may still be lower."]}, "run_times": {"this_property": ["r²SCAN DFPT Raman tensors and χ⁽²⁾ with their ground state (12 atoms, 48 k-points, 144-point k-mesh for the density and further k-points of its own for the field's response): 21 s on 16 vCPUs (AMD EPYC)."]}}